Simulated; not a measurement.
{"formula": "Ho7PtI12", "space_group": "R-3", "property": "band gap and magnetic moments under pressure", "method": {"name": "r²SCAN+rVV10, from cells of slightly less and more volume with the shape and atoms relaxed, at 0 K", "program": "our DFT code", "known_error": "In our tests of r²SCAN on nine mostly stiff crystals without moments, the gap's dE/d ln V was on average 1.0 eV from the measured one and its dE/dP 7 meV per GPa, though a soft crystal's error per GPa can be many times that, and those tests say nothing of a magnet's slopes; none of those tests used our PAW files with 4f in the core."}, "notes": ["With 4f held in the core, the band edges are those of the other electrons, and the real crystal may have a 4f level between them.", "The slopes leave out spin–orbit coupling, which can change them.", "The remaining notes are on the crystal's structure and ground state.", "Ho is calculated as trivalent, with its 4f electrons held in the core, so their moment and levels are left out. Its PAW file is pslibrary's, regenerated with an added f projector that was set by agreement with VASP.", "The ground state's values with spin–orbit coupling are our DFT code's without it, plus the changes that VASP finds in r²SCAN, since our DFT code can't add it with our PAW files that hold 4f electrons in the core.", "r²SCAN+rVV10 can choose the wrong magnetic order, or give one to a crystal that really has none."], "caution": "Some of these results are doubtful; see the notes after them.", "values": {"gap_slope_with_pressure_meV_per_GPa": null, "gap_slope_with_log_volume_eV": null, "least_direct_gap_slope_with_log_volume_eV": -0.39, "log_moment_slope_with_log_volume": 0.42, "hydrostatic_bulk_modulus_GPa": 25.3}, "structure": {"cell": {"a": 15.391, "c": 10.447}, "sites": [["Ho", "3a", 0, 0, 0], ["Ho", "18f", 0.0446, 0.1593, 0.3516], ["Pt", "3b", 0, 0, 0.5], ["I", "18f", 0.0184, 0.5865, 0.161], ["I", "18f", 0.0524, 0.1858, 0.8417]], "relaxed_in": "r²SCAN+rVV10", "starting_structure": "a calculated one from the Materials Project"}, "ground_state": {"method": "r²SCAN+rVV10", "program": "our DFT code", "energy_above_hull_meV_per_atom": 7, "band_gap_eV": 0.21, "band_gap_with_spin_orbit_eV": 0.2, "magnetic_order_without_4f_moments": "antiferromagnetic"}, "notes_on_the_results": {"notes": ["With 1% less and more volume (steps of 0.01 in ln V), and the shape and atoms relaxed, in the same magnetic order, the pressure changes by +0.26 and −0.24 GPa, which is a bulk modulus of 25.3 GPa. Each 1% of volume changes a by 0.32% and c by 0.35%.", "The r²SCAN+rVV10 gap changes by −9 meV when squeezed and by +3 meV when stretched. Those make no single slope, as the top of the valence bands moves to another k-point when squeezed. The squeezed side alone gives a dE/d ln V of 0.86 eV and the stretched side 0.32, and neither counts as a result.", "The least direct gap changes by +4 meV when squeezed and by −4 meV when stretched, so its dE/d ln V is −0.39 eV and its dE/dP is 15.5 meV per GPa.", "The integral of the spin density's size, which is 0.05 μB per atom, changes by −0.44% when squeezed and by +0.41% when stretched, so d ln m/d ln V is 0.42.", "A slope of under 1 eV in the volume is within the method's error, so even its sign is unsure.", "The remaining notes are on the crystal's structure and ground state.", "The spins lie 9.5 Å or more apart and hardly couple, so they would be paramagnetic at all but the lowest temperatures.", "The ground state's band edges weren't searched for again with spin–orbit coupling, so its gap with that may be too wide.", "In r²SCAN+rVV10, a gap as narrow as this crystal's is often half the real one, or less."]}, "run_times": {"this_property": ["Our DFT code, r²SCAN+rVV10 relaxation in a fixed cell, 9 runs (40 atoms, 32 k-points, spin-polarised): from 2.0 min (1 step) to 5.3 min (4 steps) on 16 vCPUs (AMD EPYC), summing to 34 min.", "Our DFT code, r²SCAN+rVV10 single point with band energies, 3 runs (40 atoms, 32 k-points, bands at 66 k-points, spin-polarised): 3.2 to 4.2 min each on 16 vCPUs (AMD EPYC), summing to 11 min.", "Together these used 12 vCPU-hours."]}}